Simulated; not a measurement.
{"formula": "C12H8CoN10", "space_group": "C2/m", "property": "dielectric response", "method": {"name": "r²SCAN+rVV10 finite displacements for the vibrations and the Born charges, by forces and Berry phases, and HSE06 perturbation theory for the electronic permittivity, at 0 K, in its magnetic order", "program": "dft", "known_error": "In our tests of this method on magnetic insulators in which HSE06 gave a value, most of them with a U, the electronic permittivity was typically 5% from the measured one (12 crystals, whose mean errors reached 10%), and the static one typically 7% (15, many measured at room temperature, whose mean errors reached 21%), but no tested crystal was molecular or hydrogen-bonded or was made of layers or chains."}, "notes": ["Perturbation theory here doesn't take r²SCAN with spin, so the electronic permittivity is HSE06's, on the same structure.", "Harmonic stretches of bonds to H lie several per cent above the real ones.", "The indices and the reflectance, at normal incidence, hold well below the gap and above the vibrations, and the polarisability is by Clausius and Mossotti's relation. A single permittivity is a mean over directions, and the single index and the reflectance follow from the mean electronic permittivity. The principal indices are listed lowest first, and the birefringence is their spread.", "Tensors have x along a and y in the plane of a and b, and a Born tensor is that of the atom at its site's listed position, with a row for each direction of the field. An element's sites are numbered in the structure's order.", "The listed frequencies are harmonic, at Γ and transverse, with each degenerate set given once, and a negative one is imaginary. Stability away from Γ wasn't calculated.", "The remaining notes are on the crystal's structure and ground state.", "Without a U, the gap in r²SCAN+rVV10 of a compound with moments on an open d shell can be several times too narrow.", "r²SCAN+rVV10 can choose the wrong magnetic order, or give one to a crystal that really has none."], "caution": "Some of these results are doubtful; see the notes after them.", "values": {"static_permittivity": null, "electronic_permittivity": 2.83, "ionic_permittivity": null, "refractive_index": 1.68, "principal_refractive_indices": [1.62, 1.713, 1.715], "birefringence": 0.095, "reflectance_below_the_gap": 0.065, "electronic_polarisability_Å3_per_formula_unit": 31.9, "static_permittivity_tensor": null, "electronic_permittivity_tensor": [[2.93, 0, 0.04], [0, 2.94, 0], [0.04, 0, 2.63]], "born_charges_e": [{"site": "Co", "mean": 0.65, "tensor": [[0.09, 0, 0.14], [0, 1.2, 0], [0.23, 0, 0.65]]}, {"site": "C1", "mean": -0.09, "tensor": [[-0.36, 0, 0.41], [0, 0.05, 0], [0.34, 0, 0.03]]}, {"site": "C2", "mean": 0.06, "tensor": [[0.23, 0, 0.18], [0, -0.08, 0], [-0.26, 0, 0.03]]}, {"site": "C3", "mean": 0.06, "tensor": [[-0.11, 0, 0.24], [0, 0.08, 0], [0.09, 0, 0.2]]}, {"site": "C4", "mean": -0.08, "tensor": [[-0.09, 0, -0.38], [0, -0.02, 0], [0.05, 0, -0.13]]}, {"site": "C5", "mean": 1.22, "tensor": [[0.4, 0.63, 0.15], [0.74, 2.86, 1.05], [0.07, 0.69, 0.4]]}, {"site": "N1", "mean": 0.44, "tensor": [[1.2, 0, -0.21], [0, 0.01, 0], [-0.08, 0, 0.1]]}, {"site": "N2", "mean": -0.48, "tensor": [[-0.62, 0, -0.26], [0, -0.31, 0], [-0.19, 0, -0.51]]}, {"site": "N3", "mean": -1.76, "tensor": [[-0.65, 0, -0.34], [0, -3.68, 0], [-0.3, 0, -0.94]]}, {"site": "N4", "mean": -0.8, "tensor": [[-0.43, -0.23, -0.01], [-0.36, -1.53, -0.14], [-0.03, -0.13, -0.45]]}, {"site": "H1", "mean": 0.2, "tensor": [[0.12, 0, -0.05], [0, 0.28, 0], [-0.02, 0, 0.2]]}, {"site": "H2", "mean": 0.2, "tensor": [[0.1, 0, 0.01], [0, 0.14, 0], [0.04, 0, 0.35]]}, {"site": "H3", "mean": 0.2, "tensor": [[0.16, 0, 0.13], [0, 0.11, 0], [0.15, 0, 0.32]]}, {"site": "H4", "mean": 0.1, "tensor": [[0.04, 0, -0.09], [0, 0.15, 0], [-0.04, 0, 0.12]]}], "infrared_active_frequencies_cm-1": [36, 67, 97, 99, 194, 201, 204, 208, 258, 261, 302, 331, 363, 394, 490, 502, 512, 529, 656, 669, 693, 759, 803, 950, 968, 1011, 1018, 1043, 1074, 1099, 1112, 1172, 1239, 1323, 1376, 1434, 1483, 1588, 1605, 2266, 2296, 3146, 3162, 3209, 3244], "permittivity_that_each_adds": null, "other_optical_frequencies_cm-1": [-158, 52, 55, 73, 100, 109, 133, 173, 206, 221, 231, 244, 287, 391, 444, 494, 519, 522, 659, 675, 699, 754, 798, 940, 974, 1016, 1017, 1044, 1076, 1099, 1116, 1169, 1238, 1316, 1374, 1435, 1482, 1589, 1607, 2231, 2305, 3147, 3162, 3209, 3252], "highest_polar_longitudinal_frequency_cm-1": 3244}, "structure": {"cell": {"a": 16.27, "b": 7.301, "c": 6.175, "beta": 106.2}, "sites": [["Co", "2a", 0, 0, 0], ["C", "4i", 0.1244, 0, 0.7566], ["C", "4i", 0.2054, 0, 0.7232], ["C", "4i", 0.2576, 0, 0.1212], ["C", "4i", 0.2747, 0, 0.9126], ["C", "8j", 0.0546, 0.3459, 0.3106], ["N", "4i", 0.1131, 0, 0.9631], ["N", "4i", 0.179, 0, 0.146], ["N", "4i", 0.4162, 0, 0.5935], ["N", "8j", 0.0332, 0.201, 0.2366], ["H", "4i", 0.0671, 0, 0.6174], ["H", "4i", 0.2106, 0, 0.5519], ["H", "4i", 0.3087, 0, 0.2777], ["H", "4i", 0.34, 0, 0.9028]], "relaxed_in": "r²SCAN+rVV10", "starting_structure": "a measured one from the Crystallography Open Database"}, "ground_state": {"method": "r²SCAN+rVV10", "program": "dft", "energy_above_hull_meV_per_atom": 331, "magnetic_order": "ferromagnetic"}, "notes_on_the_results": {"notes": ["The static permittivity is too unsure to count as a result. A vibration at Γ is imaginary, at 158i cm⁻¹, so in r²SCAN+rVV10 the crystal would distort, unless zero-point motion or heat holds it. The ions' response holds only at a minimum. Moving the atoms along the vibration at 158i cm⁻¹ would lower the space group to P-1. As calculated, the static permittivity would be 4.60 along b, and from 3.04 to 3.66 in the plane of a and c, with a mean of 3.77.", "The lowest optical vibration's kinetic energy is 76% N and 24% C, and the highest one's 92% H.", "By site, the lowest vibration's kinetic energy is 59% N4, 24% C5 and 17% N3.", "Where the gap without exact exchange is narrow or closed, as it is here, HSE06's electronic permittivity can be far off.", "The structure's symmetry forbids piezoelectricity.", "For comparison, the crystal was relaxed again and calculated wholly in PBEsol, with a U of 3.32 eV on Co, without dispersion forces. Its volume there is 6.9% larger. Its gap on the k-mesh is then 1.60 eV. That gives a mean electronic permittivity of 2.97 and no firm static one, with the lowest vibration at 181i cm⁻¹. That relaxation, and any run in PBEsol with phonons or Berry phases, count in this record's times, but not in its values.", "The remaining notes are on the crystal's structure and ground state.", "Its volume ends 7% smaller than in the measured structure from which it began. The calculation leaves out thermal and zero-point expansion.", "An atom of Co has a shortest bond of 1.92 Å, against 2.11 in the starting structure. So it may have ended in a lower spin state than the real crystal's, and then the structure, moments and gap aren't the real one's."]}, "run_times": {"this_property": ["r²SCAN+rVV10 finite-difference Γ-point phonons with their ground state (31 atoms, 75 k-points, spin-polarised): 12 min on 16 vCPUs (AMD EPYC).", "r²SCAN+rVV10 single point with Berry-phase polarisation, 59 runs (31 atoms, 150 k-points, spin-polarised): 14 s to 1.8 min each on 16 vCPUs, summing to 52 min.", "HSE06 single point (31 atoms, 24 k-points, spin-polarised): 2.1 min on 16 vCPUs (Intel Xeon).", "HSE06 DFPT permittivity and Born charges with their ground state (31 atoms, 24 k-points, further k-points of its own for the field's response, spin-polarised): 8.6 min on 32 vCPUs (Intel Xeon).", "PBEsol+U single point, 2 runs (31 atoms, 30 k-points, spin-polarised): 21 to 34 s each on 4 vCPUs (AMD EPYC).", "PBEsol+U search for the lowest filling of the orbitals (31 atoms, 9 k-points, spin-polarised, light settings): 20 s on 4 vCPUs (AMD EPYC).", "PBEsol+U relaxation, 3 runs (31 atoms, spin-polarised): from 9 s (24 k-points, 2 steps) to 34 s (30 k-points, 12 steps) on 16 vCPUs (AMD EPYC), summing to 64 s.", "PBEsol+U single point with band energies, 3 runs (31 atoms, 120 k-points, spin-polarised): from 15 s (bands at 15 k-points) to 29 s (bands at 80 k-points) on 16 vCPUs (AMD EPYC), summing to 62 s.", "PBEsol+U DFPT Γ-point phonons, permittivity and Born charges with their ground state (31 atoms, 48 k-points, further k-points of its own for the field's response, spin-polarised): 5.1 min on 16 vCPUs (Intel Xeon).", "Together these used 24 vCPU-hours."]}}